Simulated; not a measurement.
{"material": "amorphous SiO₂/largely crystalline HfO₂ with an oxide layer of 75% Gd and 25% V", "family": "dipole layers between amorphous silica and largely crystalline hafnia", "design": {"dopant": "V", "codopant": "Gd", "share": 75}, "added_cations_1e14_per_cm2": {"Gd": 5.44, "V": 1.81}, "method": "Learned potentials made this structure. NEP89 quenched the two films, and PET-MAD relaxed them, and then, with every mass set to 25 u, melted the middle of the stack at 5000 K, held it at 3200 K for 4.5 ps, cooled it to 1400 K in 9 ps and then to 100 K, and relaxed it. r²SCAN in VASP at 420 eV (PAW, Γ point, dipole correction) then relaxed it for up to 12 steps, towards 0.12 eV/Å. Atoms tagged 0 stayed where the potentials put them, and those tagged 2 moved as one body. A threshold shift is the vacuum step of a blank, which is the same stack with a layer of HfO₂, less this stack's. The learned potential is poor for open 4f shells, so it melted Y in place of Gd, and only the DFT relaxation tells the two apart. There Gd is trivalent, with its 4f electrons held in the core, so their levels are left out of the gap. Our DFT code has no PAW file of Eu, Gd or Yb with 4f in the core, so VASP calculated these cells. The undoped ones are our DFT code's.", "check_against_measurements": "This method missed its check: for six elements, differences between mean shifts were 0.32 V off, where 0.25 was allowed and predicting no change gives 0.44. That supports a large change's direction, and not its size. The other quantities are unchecked. Measured with Gd alone, in other stacks: about −0.35 V from a cap of unknown dose, though +0.11 V without the gate's silicon overlayer (Caraveo-Frescas et al., Applied Physics Letters, 2012). No measured shift was compared for V.", "limits": "There is no silicon channel, gate metal or fixed charge, and the layer was put at the interface by hand. The potentials have no explicit long-range electrostatics. PET-MAD's energies favour large dipoles more than r²SCAN's do, so it probably exaggerates differences between layers. The slab's free faces can set its gap. The melt's height is fixed by an assumed volume for each oxide, which the added thickness mostly repeats.", "note": "This is one small glass. Its step scatters from glass to glass by 0.6 to 1.2 V, depending on the layer, so only the mean of many is a prediction. A state's shares are of its weight inside VASP's PAW spheres, and another division would give other shares.", "zero_of_the_shifts": "The blank only adds HfO₂ to HfO₂, which should shift nothing, yet its vacuum step lies 0.26 ± 0.05 V from that of the stack with no layer, for an unknown cause. So the zero of these shifts is unsure by about that much, and those from the blank were mostly more negative than the measured ones.", "threshold_shift_of_all_cells_V": {"mean": -0.349, "standard_error": 0.066, "cells": 128, "mean_from_the_stack_with_no_layer": -0.084}, "r2SCAN": {"vacuum_step_hafnia_less_silica_eV": -0.962, "slab_gap_eV": 2.468, "highest_filled_state_shares": {"O": 0.94, "Si": 0.0, "Hf": 0.06, "Gd": 0.0, "V": 0.0}, "lowest_empty_state_shares": {"O": 0.16, "Si": 0.01, "Hf": 0.03, "Gd": 0.02, "V": 0.78}, "threshold_shift_V": -0.427, "largest_force_left_eV_per_angstrom": 0.209, "dopants": {"Gd": {"effective_coordination_number": 5.01, "oxygen_bond_angstrom": 2.285, "share_of_its_oxygens_on_Si": 0.5, "share_of_its_oxygens_on_Hf": 0.63}, "V": {"effective_coordination_number": 3.86, "oxygen_bond_angstrom": 1.717, "share_of_its_oxygens_on_Si": 0.38, "share_of_its_oxygens_on_Hf": 0.38}}, "Si_O_Si_bridges": 39, "oxygens_on_one_Si": 19, "O_O_bonds": 0}, "structure_from_the_learned_potentials": {"cell_angstrom": [10.5, 10.5, 29.0], "elements": "O O O Si O O Si Si O O O O O O Si O O Si Si O O O Si O O Si Si Si Si O O O Si Si O O O O O O O O O Si O Si O O O O O O Si Si Si O Si O Si O Si O O Si O Si Si O O O O O O O Hf O O O Hf O O O Hf O O O O Hf Hf Hf O Hf Hf Hf O Hf Hf O Hf O Hf Hf O O O Hf Hf O O O O O Hf O O O Hf O O O Hf Hf O Hf O Hf Hf O O O O O O O O O Hf O O O O O O O O O O Gd O O Gd V O O Gd O O O V O O Gd O Gd O Gd", "tags": "0010101110110011100001100000111101010111100011001100110001111111000011002121222112111212221121211121112122122111121222122221211111122211222212121111111111111111111111", "positions_angstrom": [[1.993, 1.491, 8.598], [4.124, 2.274, 7.201], [9.313, 7.49, 11.861], [9.264, 4.665, 5.677], [9.089, 9.13, 10.051], [5.684, 2.677, 5.169], [5.374, 9.312, 8.973], [3.702, 4.568, 10.567], [6.749, 9.724, 9.801], [8.797, 4.752, 7.231], [5.658, 10.089, 12.381], [0.667, 5.592, 9.133], [2.145, 7.383, 7.661], [10.11, 0.345, 8.353], [5.818, 6.191, 9.297], [6.569, 2.391, 13.809], [3.516, 3.321, 9.537], [0.971, 0.713, 7.59], [4.201, 2.12, 5.595], [4.209, 0.537, 5.233], [8.827, 8.846, 5.686], [2.168, 4.86, 11.095], [8.633, 10.356, 9.029], [0.707, 1.694, 6.308], [6.186, 9.282, 5.666], [2.077, 8.446, 6.428], [9.853, 7.606, 5.996], [4.667, 9.713, 6.054], [4.228, 5.426, 16.126], [7.768, 7.595, 15.784], [8.447, 2.716, 11.988], [6.591, 4.976, 8.478], [0.854, 7.152, 8.626], [10.436, 3.364, 16.57], [7.365, 2.613, 7.3], [4.277, 5.765, 9.615], [4.688, 10.034, 7.642], [5.603, 7.703, 8.642], [8.085, 5.669, 13.193], [0.9, 8.01, 9.999], [8.493, 10.266, 12.79], [10.065, 7.369, 7.622], [2.804, 2.816, 5.022], [7.881, 3.848, 8.218], [3.408, 2.859, 18.215], [9.178, 2.579, 10.554], [1.689, 9.894, 7.033], [1.978, 3.761, 7.299], [9.061, 3.161, 15.818], [6.639, 6.397, 10.711], [3.549, 8.567, 5.753], [7.71, 10.076, 7.689], [10.031, 10.144, 13.405], [0.692, 4.66, 10.466], [2.926, 2.761, 8.168], [8.186, 3.61, 5.003], [1.425, 3.113, 5.914], [4.28, 9.762, 10.128], [10.262, 8.532, 11.005], [3.143, 0.79, 11.892], [4.619, 0.337, 11.318], [8.55, 1.15, 10.066], [4.691, 4.373, 11.795], [9.559, 6.061, 12.729], [9.304, 6.249, 5.26], [7.235, 2.443, 5.678], [7.643, 9.903, 6.079], [7.726, 0.898, 5.387], [8.319, 3.675, 9.718], [0.22, 3.053, 10.291], [0.268, 4.088, 5.343], [0.856, 7.983, 5.445], [8.22, 4.844, 23.944], [9.199, 8.376, 20.413], [1.676, 3.091, 23.568], [4.178, 9.881, 18.13], [8.218, 1.345, 23.94], [0.205, 10.092, 22.183], [9.591, 8.342, 22.469], [1.587, 9.481, 19.06], [7.46, 0.056, 16.185], [0.203, 3.094, 22.181], [3.238, 10.086, 19.91], [9.475, 10.066, 18.082], [9.157, 5.025, 20.265], [2.928, 10.099, 21.985], [1.26, 2.882, 15.745], [1.677, 10.092, 23.57], [1.677, 6.591, 23.564], [6.928, 6.592, 23.572], [3.098, 1.004, 14.558], [0.61, 0.68, 18.562], [4.343, 8.344, 22.466], [0.765, 6.259, 18.115], [2.971, 8.344, 23.936], [8.244, 10.034, 19.79], [8.169, 6.725, 19.783], [7.308, 8.668, 18.504], [6.924, 3.092, 23.569], [10.046, 5.113, 11.496], [5.326, 2.186, 18.718], [3.086, 2.072, 16.315], [0.528, 1.343, 23.996], [0.419, 4.957, 16.642], [2.971, 4.842, 23.934], [9.591, 1.342, 22.469], [9.318, 8.648, 16.615], [5.78, 8.346, 23.997], [5.453, 3.091, 22.178], [1.754, 1.452, 19.986], [4.325, 1.388, 20.33], [1.883, 0.596, 17.019], [7.046, 1.186, 12.392], [2.93, 6.594, 21.98], [4.208, 8.348, 20.362], [5.456, 6.594, 22.182], [4.338, 1.342, 22.469], [0.53, 4.845, 23.994], [6.303, 6.364, 19.536], [8.179, 10.093, 21.985], [6.926, 10.092, 23.568], [9.589, 4.843, 22.469], [8.221, 8.342, 23.942], [4.336, 6.42, 19.454], [0.53, 8.34, 23.995], [2.479, 3.35, 19.948], [6.107, 9.808, 17.403], [6.64, 0.617, 19.056], [0.226, 6.131, 13.792], [9.433, 1.16, 20.212], [4.1, 4.63, 20.325], [8.178, 6.592, 21.986], [0.205, 6.592, 22.175], [5.779, 4.842, 23.993], [5.584, 1.642, 11.06], [9.355, 6.906, 18.135], [4.342, 4.842, 22.464], [5.777, 1.342, 23.995], [2.924, 3.088, 21.981], [2.97, 1.344, 23.944], [5.149, 1.498, 16.825], [8.175, 3.096, 21.985], [2.612, 7.078, 18.407], [5.457, 10.093, 22.176], [6.937, 3.204, 18.254], [10.33, 2.638, 18.04], [5.146, 8.449, 16.093], [7.137, 8.394, 11.624], [6.193, 7.79, 13.549], [2.142, 3.099, 13.163], [8.654, 3.12, 19.557], [6.213, 7.403, 15.146], [0.449, 1.011, 13.443], [0.39, 9.418, 12.176], [2.699, 8.655, 16.908], [5.617, 5.748, 15.273], [3.025, 6.425, 15.632], [1.304, 4.785, 19.4], [2.171, 1.466, 13.209], [4.592, 5.529, 17.667], [0.67, 7.916, 16.727], [1.72, 4.89, 14.635], [3.716, 3.953, 15.626], [6.79, 4.442, 12.075], [9.941, 9.458, 14.853], [7.173, 2.193, 15.884]]}, "structure_after_r2SCAN": {"cell_angstrom": [10.5, 10.5, 29.0], "elements": "O O O Si O O Si Si O O O O O O Si O O Si Si O O O Si O O Si Si Si Si O O O Si Si O O O O O O O O O Si O Si O O O O O O Si Si Si O Si O Si O Si O O Si O Si Si O O O O O O O Hf O O O Hf O O O Hf O O O O Hf Hf Hf O Hf Hf Hf O Hf Hf O Hf O Hf Hf O O O Hf Hf O O O O O Hf O O O Hf O O O Hf Hf O Hf O Hf Hf O O O O O O O O O Hf O O O O O O O O O O Gd O O Gd V O O Gd O O O V O O Gd O Gd O Gd", "tags": "0010101110110011100001100000111101010111100011001100110001111111000011002121222112111212221121211121112122122111121222122221211111122211222212121111111111111111111111", "positions_angstrom": [[1.993, 1.491, 8.598], [4.124, 2.274, 7.201], [9.444, 7.54, 11.918], [9.264, 4.665, 5.677], [9.142, 9.152, 10.109], [5.684, 2.677, 5.169], [5.507, 9.373, 8.952], [3.756, 4.6, 10.571], [6.898, 9.892, 9.769], [8.797, 4.752, 7.231], [5.88, 10.123, 12.378], [0.688, 5.604, 9.146], [2.145, 7.383, 7.661], [10.11, 0.345, 8.353], [5.916, 6.186, 9.38], [6.756, 2.426, 13.788], [3.515, 3.369, 9.525], [0.971, 0.713, 7.59], [4.201, 2.12, 5.595], [4.209, 0.537, 5.233], [8.827, 8.846, 5.686], [2.237, 4.95, 11.107], [8.604, 10.374, 9.082], [0.707, 1.694, 6.308], [6.186, 9.282, 5.666], [2.077, 8.446, 6.428], [9.853, 7.606, 5.996], [4.667, 9.713, 6.054], [4.601, 5.398, 16.075], [8.18, 7.546, 15.705], [8.535, 2.843, 11.992], [6.634, 4.974, 8.524], [0.854, 7.152, 8.626], [10.818, 3.365, 16.497], [7.365, 2.613, 7.3], [4.357, 5.806, 9.642], [4.688, 10.034, 7.642], [5.808, 7.749, 8.766], [8.269, 5.746, 13.33], [0.941, 8.035, 9.978], [8.729, 10.405, 12.9], [10.065, 7.369, 7.622], [2.804, 2.816, 5.022], [7.881, 3.848, 8.218], [3.772, 2.854, 18.17], [9.285, 2.627, 10.574], [1.689, 9.894, 7.033], [1.978, 3.761, 7.299], [9.43, 3.204, 15.752], [6.719, 6.338, 10.804], [3.549, 8.567, 5.753], [7.71, 10.076, 7.689], [10.262, 10.172, 13.464], [0.759, 4.702, 10.498], [2.926, 2.761, 8.168], [8.186, 3.61, 5.003], [1.425, 3.113, 5.914], [4.478, 9.777, 10.164], [10.361, 8.582, 11.03], [3.326, 0.773, 11.889], [4.822, 0.371, 11.336], [8.668, 1.15, 10.196], [4.713, 4.405, 11.825], [9.718, 6.117, 12.788], [9.304, 6.249, 5.26], [7.235, 2.443, 5.678], [7.643, 9.903, 6.079], [7.726, 0.898, 5.387], [8.472, 3.636, 9.636], [0.337, 3.089, 10.361], [0.268, 4.088, 5.343], [0.856, 7.983, 5.445], [8.525, 4.851, 23.887], [9.51, 8.381, 20.362], [1.981, 3.098, 23.511], [4.564, 9.885, 18.122], [8.523, 1.352, 23.883], [0.509, 10.099, 22.126], [9.896, 8.348, 22.412], [1.965, 9.475, 18.969], [7.782, 0.13, 16.136], [0.507, 3.1, 22.124], [3.579, 10.086, 19.866], [9.864, 10.075, 18.046], [9.489, 5.038, 20.224], [3.232, 10.106, 21.928], [1.643, 2.889, 15.679], [1.982, 10.099, 23.513], [1.982, 6.598, 23.507], [7.232, 6.598, 23.515], [3.472, 1.018, 14.533], [0.983, 0.683, 18.497], [4.648, 8.351, 22.41], [1.123, 6.244, 18.078], [3.276, 8.351, 23.879], [8.607, 10.049, 19.717], [8.512, 6.733, 19.741], [7.766, 8.699, 18.33], [7.228, 3.098, 23.512], [10.128, 5.161, 11.535], [5.657, 2.14, 18.677], [3.452, 2.081, 16.275], [0.833, 1.35, 23.939], [0.797, 4.955, 16.603], [3.276, 4.848, 23.878], [9.895, 1.349, 22.412], [9.654, 8.594, 16.659], [6.084, 8.353, 23.94], [5.758, 3.098, 22.122], [2.122, 1.442, 19.913], [4.66, 1.396, 20.287], [2.256, 0.614, 16.976], [7.269, 1.219, 12.352], [3.234, 6.6, 21.924], [4.513, 8.342, 20.32], [5.76, 6.601, 22.125], [4.643, 1.348, 22.412], [0.835, 4.852, 23.937], [6.635, 6.462, 19.486], [8.483, 10.099, 21.928], [7.231, 10.099, 23.512], [9.894, 4.849, 22.412], [8.526, 8.349, 23.885], [4.676, 6.431, 19.405], [0.835, 8.346, 23.938], [2.847, 3.334, 19.897], [6.467, 9.834, 17.33], [6.999, 0.599, 19.019], [0.452, 6.176, 13.781], [9.791, 1.148, 20.168], [4.43, 4.648, 20.273], [8.482, 6.599, 21.929], [0.51, 6.598, 22.118], [6.084, 4.849, 23.936], [5.761, 1.685, 11.072], [9.71, 6.864, 18.111], [4.647, 4.849, 22.408], [6.082, 1.348, 23.938], [3.229, 3.095, 21.924], [3.274, 1.351, 23.887], [5.472, 1.443, 16.806], [8.48, 3.103, 21.928], [2.962, 7.054, 18.366], [5.762, 10.1, 22.119], [7.232, 3.202, 18.196], [10.697, 2.608, 17.953], [5.576, 8.375, 16.112], [7.259, 8.361, 11.558], [6.445, 7.817, 13.54], [2.425, 3.127, 13.124], [8.991, 3.121, 19.49], [6.609, 7.34, 15.114], [0.739, 1.003, 13.521], [0.546, 9.45, 12.183], [3.054, 8.668, 16.856], [5.992, 5.658, 15.176], [3.421, 6.414, 15.558], [1.642, 4.728, 19.323], [2.442, 1.482, 13.24], [4.961, 5.555, 17.614], [1.01, 7.885, 16.717], [2.051, 4.957, 14.524], [4.103, 3.922, 15.583], [6.775, 4.446, 12.474], [10.227, 9.437, 14.889], [7.492, 2.268, 15.867]]}, "run_times": ["melt and quench of 2 cells with the learned potential PET-MAD, 64 runs (166 atoms): 2,123 to 7,068 s each on 4 vCPUs (AMD EPYC, Intel Xeon).", "r²SCAN relaxation in VASP, 128 runs (166 atoms): 1,186 to 7,533 s each on 16 vCPUs (AMD EPYC, Intel Xeon).", "HSE06 single point in VASP, 4 runs (166 atoms): 1,596 to 2,105 s each on 16 vCPUs (AMD EPYC)."]}